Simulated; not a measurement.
{"formula": "Fr3AmSb2O6", "space_group": "P-3m1", "property": "orbital make-up of the electronic states", "method": {"name": "r²SCAN, with Löwdin's projections of the states", "program": "our DFT code", "known_error": "In our tests on 61 crystals, our DFT code and VASP agreed within 0.05 eV on a centre and 1 point on a share nine times in ten, but another choice of orbitals often changes a share by 10 to 60% of itself, and typically moves a centre by 0.1 eV, or by 0.3 for an early metal's d and 0.7 for a metal's p."}, "notes": ["Our DFT code projects the states on free atoms' orbitals, made orthogonal by Löwdin's method, and our own script averages over energy, so counts and shares are approximate.", "A shell's centre is the mean energy of the middle 80% of its filled states, over all its element's atoms, and its marks are the means around their 10% and 90% points. Its count includes its share of the bonds, so a formally empty shell has one too.", "What a shell has below the lowest energy that is counted, as in the 2s bands of N, O and F, is left out, so its count can be short.", "Energies are from the valence-band top, and states are counted down to −12 eV, or −17 for Sb 5s. A shell may have gaps between its marks, so its centre is a mean and needn't be a level. Weight in a distant band can pull a mark far out, and the centre too.", "In reality the 5f states of Am are much changed by spin–orbit coupling and by correlation, which are left out, so their figures are only a rough guide.", "The shares of the highest filled and the lowest empty state are means over any states that are degenerate with them. Those within 0.3 eV can differ, since a flatter band nearby can outweigh that state.", "The rest of the states lies in shells that aren't named, such as most elements' outer s, or in no orbital, as between the atoms. Most metals' empty p shells aren't projected on, so their neighbours' counts and shares take in part of that weight.", "The d shell of Am is wide enough to take in part of the neighbours' states, so its weight in the filled states can be too high.", "These states are calculated without spin–orbit coupling, which would split Sb 5p.", "The remaining notes are on the crystal's structure and ground state.", "Nearly all the compounds of Am and Fr from which the hull is built are copies of like elements' compounds, so a missing competing phase is likelier than usual.", "A partly filled 5f shell has several states in r²SCAN, and a calculation can end in one that is up to 0.1 eV per atom above the lowest, with another gap and another ranking of the magnetic orders. In our tests against measurement, r²SCAN bound trivalent americium too weakly, by about 0.8 eV for each Am atom, and tetravalent by 0.4. So it can make americium divalent where it really isn't.", "The ground state's moments on americium are the spins alone, without the orbital moments that spin–orbit coupling brings. In trivalent americium, the usual kind, the orbital moment cancels the spin, so americium may really have no moment.", "r²SCAN puts the filled 5f levels of americium too high and the empty ones too low, so the real gap may be much wider than r²SCAN's, as it was by 1.5 to 2 eV in our tests of three dioxides.", "The ground state's two gaps alone don't show whether spin–orbit coupling has inverted the bands.", "With spin–orbit coupling a gap in r²SCAN is usually too narrow, unless the bands are inverted, so it needn't be nearer the real one than the gap without.", "r²SCAN can choose the wrong magnetic order, or give one to a crystal that really has none."], "caution": "The crystal's structure or ground state is in some doubt; see the notes after the results.", "structure": {"cell": {"a": 6.421, "c": 8.069}, "sites": [["Fr", "1a", 0, 0, 0], ["Fr", "2d", "1/3", "2/3", 0.319], ["Am", "1b", 0, 0, 0.5], ["Sb", "2d", "1/3", "2/3", 0.7744], ["O", "6i", 0.1772, 0.8228, 0.6653]], "relaxed_in": "r²SCAN", "starting_structure": "a guess, made by putting other elements into another crystal's structure, with its cell estimated from like compounds, by learned potentials and a fit to DFT's volumes"}, "values": {"filled_shells": {"Am 6d": {"electrons_per_atom": 1.3, "centre_eV": -4.3, "lower_mark_eV": -7.9, "upper_mark_eV": -2.3}, "Am 5f": {"electrons_per_atom": 6.2, "centre_eV": -0.6, "lower_mark_eV": -2.4, "upper_mark_eV": -0.1}, "Sb 5s": {"electrons_per_atom": 1.3, "centre_eV": -7.83, "lower_mark_eV": -9.1, "upper_mark_eV": -1.9}, "Sb 5p": {"electrons_per_atom": 1.8, "centre_eV": -4.29, "lower_mark_eV": -6.6, "upper_mark_eV": -1.9}, "O 2p": {"electrons_per_atom": 5.0, "centre_eV": -3.36, "lower_mark_eV": -6.2, "upper_mark_eV": -2.1}}, "shares_within_0.3_eV_of_the_valence_band_top_percent": {"Am 5f": 85, "O 2p": 9, "Sb 5p": 2, "the rest": 3}, "shares_within_0.3_eV_of_the_conduction_band_bottom_percent": {"Am 5f": 84, "O 2p": 7, "Sb 5p": 3, "the rest": 5}, "shares_of_the_highest_filled_state_percent": {"Am 5f": 84, "O 2p": 13, "the rest": 2}, "shares_of_the_lowest_empty_state_percent": {"Am 5f": 83, "Sb 5p": 6, "O 2p": 3, "the rest": 8}, "other_spins_edge_below_the_valence_band_top_eV": 1.49, "other_spins_edge_above_the_conduction_band_bottom_eV": 1.25, "top_and_bottom_have_opposite_spins": false}, "ground_state": {"method": "r²SCAN", "program": "our DFT code", "energy_above_hull_meV_per_atom": 0, "magnetic_order": "ferromagnetic", "kind_of_order_is_decided_in_this_method": false}, "notes_on_the_results": {"notes": ["The remaining notes are on the crystal's structure and ground state.", "The magnetic order is undecided, since the lowest states are too close to rank with confidence."]}, "run_times": {"this_property": ["Our DFT code, r²SCAN single point with density of states (12 atoms, 144 k-points, 700-point k-mesh for the density of states, spin-polarised): 74 s on 16 vCPUs (Intel Xeon)."]}}